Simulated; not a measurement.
{"formula": "C3H2CuN7", "space_group": "P2_1/c", "property": "electric field gradients and quadrupole couplings", "method": {"name": "r²SCAN+rVV10", "program": "dft", "known_error": "In our tests on 74 crystals, 83 quadrupole couplings of various elements lay typically 10% from the measured ones, and within 25% four times in five, though small ones can be far off."}, "notes": ["The gradients are for atoms at rest. Vzz is the tensor's principal value of largest size. A coupling is the size of eQVzz/h, for the isotope's tabulated quadrupole moment Q (Stone, IAEA, INDC(NDS)-0833, 2021). A site's number counts its element's sites in the structure's order.", "Our tests had no ²H, and no ¹⁴N in a molecule. Where water or a CH₃, NH₃ or NH₄ group turns, a measured coupling is an average, and can be far smaller.", "The remaining notes are on the crystal's structure and ground state.", "The gap in r²SCAN+rVV10 is typically 20 to 30% too narrow, by our tests."], "caution": "Some of these results are doubtful; see the notes after them.", "values": {"sites": {"Cu": {"Vzz_1e21_V_per_m2": 2.91, "asymmetry": 0.94, "Vzz_axis": "at 88° to its shortest bond (to N)", "isotope": "63Cu", "quadrupole_coupling_size_MHz": 15.5, "highest_NQR_line_MHz": 8.81}, "C1": {"Vzz_1e21_V_per_m2": -0.97, "asymmetry": 0.41}, "C2": {"Vzz_1e21_V_per_m2": -1.16, "asymmetry": 0.41}, "C3": {"Vzz_1e21_V_per_m2": -2.55, "asymmetry": 0.47}, "N1": {"Vzz_1e21_V_per_m2": 6.81, "asymmetry": 0.8, "isotope": "14N", "quadrupole_coupling_size_MHz": 3.36, "highest_NQR_line_MHz": 3.2}, "N2": {"Vzz_1e21_V_per_m2": -6.49, "asymmetry": 0.98, "isotope": "14N", "quadrupole_coupling_size_MHz": 3.21, "highest_NQR_line_MHz": 3.19}, "N3": {"Vzz_1e21_V_per_m2": -5.99, "asymmetry": 0.93, "isotope": "14N", "quadrupole_coupling_size_MHz": 2.96, "highest_NQR_line_MHz": 2.91}, "N4": {"Vzz_1e21_V_per_m2": -8.79, "asymmetry": 0.4, "isotope": "14N", "quadrupole_coupling_size_MHz": 4.34, "highest_NQR_line_MHz": 3.7}, "N5": {"Vzz_1e21_V_per_m2": 7.34, "asymmetry": 0.8, "isotope": "14N", "quadrupole_coupling_size_MHz": 3.63, "highest_NQR_line_MHz": 3.44}, "N6": {"Vzz_1e21_V_per_m2": 6.1, "asymmetry": 0.56, "isotope": "14N", "quadrupole_coupling_size_MHz": 3.01, "highest_NQR_line_MHz": 2.69}, "N7": {"Vzz_1e21_V_per_m2": -6.77, "asymmetry": 0.21, "isotope": "14N", "quadrupole_coupling_size_MHz": 3.35, "highest_NQR_line_MHz": 2.69}, "H1": {"Vzz_1e21_V_per_m2": 2.83, "asymmetry": 0.07, "isotope": "2H", "quadrupole_coupling_size_MHz": 0.196, "highest_NQR_line_MHz": 0.15}, "H2": {"Vzz_1e21_V_per_m2": 2.06, "asymmetry": 0.22, "isotope": "2H", "quadrupole_coupling_size_MHz": 0.142, "highest_NQR_line_MHz": 0.115}}}, "structure": {"cell": {"a": 8.326, "b": 9.816, "c": 6.521, "beta": 106.11}, "sites": [["Cu", "4e", 0.0905, 0.1679, 0.0682], ["C", "4e", 0.2016, 0.5002, 0.9769], ["C", "4e", 0.3241, 0.094, 0.6015], ["C", "4e", 0.4454, 0.6639, 0.6997], ["N", "4e", 0.0248, 0.5995, 0.723], ["N", "4e", 0.0581, 0.6789, 0.8938], ["N", "4e", 0.1144, 0.0154, 0.2717], ["N", "4e", 0.1701, 0.6196, 0.0547], ["N", "4e", 0.3066, 0.2289, 0.6039], ["N", "4e", 0.4567, 0.2287, 0.2294], ["N", "4e", 0.4745, 0.05, 0.7239], ["H", "4e", 0.3196, 0.6717, 0.5968], ["H", "4e", 0.4817, 0.1239, 0.2507]], "relaxed_in": "r²SCAN+rVV10", "starting_structure": "a measured one from the Crystallography Open Database"}, "ground_state": {"method": "r²SCAN+rVV10", "program": "dft", "energy_above_hull_meV_per_atom": 245, "magnetic_order": "none"}, "notes_on_the_results": {"notes": ["By Löwdin's projections, Cu's d orbitals hold 9.71 electrons, and dxy + dx²−y² − (dxz + dyz)/2 − dz² is +0.02, with z along the axis of Vzz. These counts move charge from anions to cations, so they compare only between sites with like neighbours, and to about 0.03 electron. A positive imbalance makes Vzz more positive, but uneven p orbitals, which aren't counted, often outweigh it.", "Where the asymmetry is near 1, Vzz's sign and axis say little.", "The remaining notes are on the crystal's structure and ground state.", "Its volume ends 6% smaller than in the measured structure from which it began. The calculation leaves out thermal and zero-point expansion."]}, "run_times": {"this_property": ["r²SCAN+rVV10 single point with electric field gradients (52 atoms, 80 k-points): 29 s on 16 vCPUs (AMD EPYC).", "r²SCAN+rVV10 single point (52 atoms, 80 k-points): 44 s on 16 vCPUs (AMD EPYC).", "Together these used 19 vCPU-minutes."]}}